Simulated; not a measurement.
{"formula": "BaSO4", "space_group": "Pnma", "property": "point defect", "of": {"defect": "O vacancy", "site": ["O", "8d", 0.0807, 0.0291, 0.8115]}, "method": {"name": "HSE06 supercell at one k-point, with the atoms held where r²SCAN left them after a search in PBEsol, and corrected for its size", "program": "VASP 6.6.1, with our DFT code for the band gap and the permittivities, and pydefect 0.10.1 for the correction", "known_error": "Seven anion vacancies' levels were 0.5 eV from measured ones on average."}, "notes": ["A charge more negative than −2 would be unusual for this defect, and isn't counted.", "The remaining notes are on the crystal's structure and ground state.", "The gap in r²SCAN is typically 20 to 30% too narrow, by our tests."], "caution": "Some of these results are doubtful; see the notes after them.", "values": {"host_band_gap_eV": 8.12, "stable_charges": null, "transition_levels": [{"charges": "+2/0", "above_valence_band_eV": 2.27, "below_conduction_band_eV": 5.85}, {"charges": "0/-2", "above_valence_band_eV": null, "below_conduction_band_eV": null}]}, "structure": {"cell": {"a": 8.905, "b": 5.454, "c": 7.177}, "sites": [["Ba", "4c", 0.1845, 0.25, 0.1578], ["S", "4c", 0.0635, 0.25, 0.6906], ["O", "4c", 0.1851, 0.25, 0.5502], ["O", "4c", 0.4135, 0.25, 0.8941], ["O", "8d", 0.0807, 0.0291, 0.8115]], "relaxed_in": "r²SCAN", "starting_structure": "a measured one from the Crystallography Open Database"}, "ground_state": {"method": "r²SCAN", "program": "our DFT code", "energy_above_hull_meV_per_atom": 0, "magnetic_order": "none"}, "notes_on_the_results": {"notes": ["Charges from +2 to −4 were calculated, in a supercell of 96 atoms whose images lie 11.4 Å apart. There, at one mean-value k-point, away from Γ, VASP relaxed 19 defect structures with PBEsol, and then, with r²SCAN, the best at each charge that the defect held. A relaxation stops, often at its first step in the second functional, once it is predicted to gain under 4 meV more in the first or 8 meV in the second, and that gain is counted. One that runs out of steps may have up to 50 meV left. The size correction (after Kumagai and Oba) uses a static permittivity of 8.5 to 16.0 by axis. Of three sites it is on the one that is lowest at a charge of +2, by 0.20 and 0.30 eV in PBEsol. Its other charges were started only there, and on another site its levels may differ.", "VASP then ran HSE06 on eight of the defect's structures and on the perfect cell, with the atoms held. Those are the states that were stable in r²SCAN or might become so, and the hybrid hasn't tested any other charge. The valence-band top is the perfect cell's highest level, moved by r²SCAN's step from its k-point to the true top, and the gap of 8.1 eV is HSE06's by our DFT code.", "The study in r²SCAN has these doubts. At a charge of +1 the electron is loosely trapped. In our tests such ones came out up to 1.1 eV deeper than in HSE06, so that charge's energy and levels aren't settled. At a charge of −2, but for the move of the conduction-band bottom to HSE06's, electrons are bound hardly more deeply than in the perfect crystal, if at all, and may lie on the host. So that charge isn't counted. At a charge of −4, but for the move of the conduction-band bottom to HSE06's, electrons are bound hardly more deeply than in the perfect crystal, if at all, and may lie on the host. So that charge isn't counted. Whether a charge more negative than 0 is stable isn't known, since that turns on an energy that this method can't give. The hybrid ran only on its structures, so a level beside a charge of −2 and −4 isn't settled here either.", "As the Fermi level rises through the gap, the defect's charge seems to go from +2 to 0, then −2, then −4. (+2/0) lies 2.27 eV above the valence-band top and 5.85 eV below the conduction-band bottom. It takes more than one electron at once (negative U), and there the charge +1 lies 0.15 eV higher. (0/−2) isn't settled, and came out 6.55 eV above the valence-band top and 1.57 eV below the conduction-band bottom. It takes more than one electron at once (negative U), and there the charge −1 lies 0.65 eV higher. (−2/−4) isn't settled, and came out 6.63 eV above the valence-band top and 1.49 eV below the conduction-band bottom. It takes more than one electron at once (negative U), and there the charge −3 lies 0.20 eV higher.", "Counting from the valence-band top, the study from r²SCAN's energies, in the same gap, has (+2/+1) at 2.11 eV; (+1/0) at 2.22 eV; (0/−2) at 6.38 eV; (−2/−4) at 6.64 eV. That study's energy at a charge of +1 isn't plain r²SCAN's, whose self-interaction tends to spread a carrier. The trapped electron's energy is taken from its orbital, as calculated in the same structure without that carrier. Not all of that study's levels are settled.", "At a charge of +2, one O atom nearby moves 1.0 Å towards the site, and then has 2 S at 1.64 to 1.70 Å, while one other O atom moves 0.8 Å towards the site. At a charge of 0, one O atom nearby moves 2.3 Å, into the empty site (so that the vacancy is then on that atom's site), and then has 1 S at 1.53 Å. At a charge of −2, its nearest S (at first 1.49 Å away) moves about 0.1 Å outwards. At a charge of −4, one O atom nearby moves 1.4 Å, and then has 3 Ba at 2.46 to 2.49 Å and 4 O at 2.63 to 2.93 Å, while one other O atom moves 0.7 Å away from the site.", "At a charge of 0, HSE06 leaves a force of 0.8 eV/Å, net of any in the perfect cell, on an atom, so that state might gain up to some tenths of an eV by relaxing. With self-interaction taken out, the study in r²SCAN traps an electron 6.01 eV from the conduction-band bottom, at a charge of +1. Methods can differ by half an eV or more on such a carrier, even on one structure.", "At a charge of −4 the defect has more electrons than its kind usually holds. The extra electrons may be trapped on the host's atoms beside it, and no run shows whether they would be lower if trapped far away.", "At a charge of 0 the vacancy has moved from the site that is named to a neighbouring one, which may be of another kind. Only the nearest neighbours are listed, so longer bonds may be left out.", "HSE06 often makes so wide a gap too narrow, by a few tenths of an eV or, in the widest, by over 2 eV, so levels may lie further from one edge or both than is given, and one just inside the true gap may be missed.", "The remaining notes are on the crystal's structure and ground state.", "Learned potentials relaxed some other structures of this formula and put them higher, and DFT didn't calculate them, so one may still be lower."]}, "run_times": {"this_property": ["Our DFT code, r²SCAN single point (24 atoms, 36 k-points): 12 s on 4 vCPUs (AMD EPYC).", "Our DFT code, HSE06 single point with band energies (24 atoms, 16 k-points, bands at 2 k-points): 74 s on 16 vCPUs (AMD EPYC).", "Our DFT code, r²SCAN single point with band energies (24 atoms, 64 k-points, bands at 4 k-points): 21 s on 4 vCPUs (AMD EPYC).", "Our DFT code, r²SCAN DFPT Γ-point phonons, permittivity and Born charges with their ground state (24 atoms, 36 k-points, further k-points of its own for the field's response): 50 s on 16 vCPUs (AMD EPYC).", "pydefect, finite-size charge corrections, 34 runs: 2 to 8 s each on 4 vCPUs (AMD EPYC), summing to 96 s.", "Its runs, timed or not, include those on the perfect crystal, and the semilocal search for the defect's structures."]}}